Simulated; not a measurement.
{"formula": "Se2O5", "space_group": "P2_1/c", "property": "orbital make-up of the electronic states", "method": {"name": "r²SCAN+rVV10, with Löwdin's projections of the states", "program": "our DFT code", "known_error": "In our tests on 61 crystals, our DFT code and VASP agreed within 0.05 eV on a centre and 1 point on a share nine times in ten, but another choice of orbitals often changes a share by 10 to 60% of itself, and typically moves a centre by 0.1 eV, or by 0.3 for an early metal's d and 0.7 for a metal's p."}, "notes": ["Our DFT code projects the states on free atoms' orbitals, made orthogonal by Löwdin's method, and our own script averages over energy, so counts and shares are approximate.", "A shell's centre is the mean energy of the middle 80% of its filled states, over all its element's atoms, and its marks are the means around their 10% and 90% points. Its count includes its share of the bonds, so a formally empty shell has one too.", "What a shell has below the lowest energy that is counted, as in the 2s bands of N, O and F, is left out, so its count can be short.", "Energies are from the valence-band top, and states are counted down to −12 eV. A shell may have gaps between its marks, so its centre is a mean and needn't be a level. Weight in a distant band can pull a mark far out, and the centre too.", "The shares of the highest filled and the lowest empty state are means over any states that are degenerate with them. Those within 0.3 eV can differ, since a flatter band nearby can outweigh that state.", "The rest of the states lies in shells that aren't named, such as most elements' outer s, or in no orbital, as between the atoms.", "These states are calculated without spin–orbit coupling, which would split Se 4p.", "The remaining notes are on the crystal's structure and ground state.", "The gap in r²SCAN+rVV10 is typically 20 to 30% too narrow, by our tests."], "caution": "The crystal's structure or ground state is in some doubt; see the notes after the results.", "values": {"filled_shells": {"Se 4p": {"electrons_per_atom": 1.8, "centre_eV": -4.88, "lower_mark_eV": -8.1, "upper_mark_eV": -1.7}, "O 2p": {"electrons_per_atom": 4.7, "centre_eV": -2.31, "lower_mark_eV": -6.3, "upper_mark_eV": -0.5}}, "shares_within_0.3_eV_of_the_valence_band_top_percent": {"O 2p": 83, "Se 4p": 7, "the rest": 9}, "shares_within_0.3_eV_of_the_conduction_band_bottom_percent": {"O 2p": 39, "Se 4p": 32, "the rest": 29}, "shares_of_the_highest_filled_state_percent": {"O 2p": 73, "Se 4p": 14, "the rest": 13}, "shares_of_the_lowest_empty_state_percent": {"O 2p": 39, "Se 4p": 32, "the rest": 29}}, "structure": {"cell": {"a": 4.495, "b": 6.957, "c": 13.589, "beta": 92.35}, "sites": [["Se", "4e", 0.0015, 0.2033, 0.1291], ["Se", "4e", 0.1482, 0.2483, 0.8618], ["O", "4e", 0.2082, 0.6098, 0.8776], ["O", "4e", 0.2073, 0.1541, 0.0384], ["O", "4e", 0.2063, 0.7566, 0.6408], ["O", "4e", 0.2331, 0.5167, 0.3446], ["O", "4e", 0.2475, 0.2103, 0.2294]], "relaxed_in": "r²SCAN+rVV10", "starting_structure": "a measured one from the Crystallography Open Database"}, "ground_state": {"method": "r²SCAN+rVV10", "program": "our DFT code", "energy_above_hull_meV_per_atom": 81, "magnetic_order": "none"}, "notes_on_the_results": {"notes": ["The remaining notes are on the crystal's structure and ground state.", "Learned potentials relaxed some other structures of this formula and put them higher, and DFT didn't calculate them, so one may still be lower."]}, "run_times": {"this_property": ["Our DFT code, r²SCAN+rVV10 single point with density of states (28 atoms, 72 k-points, 416-point k-mesh for the density of states): 49 s on 16 vCPUs (AMD EPYC)."]}}